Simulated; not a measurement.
{"formula": "SrHfS3", "space_group": "Pnma", "property": "elastic stiffness", "method": {"name": "r²SCAN, from the stresses under strains of about 1% with the atoms relaxed, at 0 K", "program": "dft", "known_error": "In our tests of r²SCAN on semiconductors and insulators without moments, the bulk modulus was typically 6% from the measured one (167 crystals), and the shear modulus 4%, mostly too high (57)."}, "notes": ["The constants are the independent ones, in Voigt's notation, with x along a and y in the plane of a and b.", "The first three moduli are a polycrystal's, as Hill's means of Reuss's and Voigt's bounds, and they give the sound speeds and the Debye temperature. The hydrostatic bulk modulus is a single crystal's, in the limit of zero pressure. The minimum conductivity is Cahill's estimate of what vibrations alone would carry in the same solid fully disordered, at high temperature, and isn't the crystal's.", "An elastically stable crystal can still have unstable vibrations.", "The values leave out spin–orbit coupling.", "The remaining notes are on the crystal's structure and ground state.", "The gap in r²SCAN is typically 20 to 30% too narrow, by our tests.", "With spin–orbit coupling a gap in r²SCAN is usually too narrow, so it needn't be nearer the real one than the gap without."], "caution": "The crystal's structure or ground state is in some doubt; see the notes after the results.", "values": {"bulk_modulus_GPa": 78.7, "shear_modulus_GPa": 43.3, "young_modulus_GPa": 110, "poisson_ratio": 0.27, "elastically_stable": true, "elastic_constants_GPa": {"C11": 145, "C12": 42.7, "C13": 64.4, "C22": 158, "C23": 43.0, "C33": 110, "C44": 35.9, "C55": 50.5, "C66": 48.3}, "density_g_per_cm3": 5.17, "hydrostatic_bulk_modulus_GPa": 78.1, "bulk_modulus_bounds_GPa": [78.1, 79.3], "shear_modulus_bounds_GPa": [42.0, 44.5], "universal_anisotropy_index": 0.31, "bulk_over_shear_modulus": 1.82, "young_moduli_along_x_y_z_GPa": [105, 139, 77.6], "linear_compressibilities_along_x_y_z_per_TPa": [3.22, 3.91, 5.67], "longitudinal_sound_speed_km_per_s": 5.14, "transverse_sound_speed_km_per_s": 2.89, "mean_sound_speed_km_per_s": 3.22, "debye_temperature_K": 336, "minimum_lattice_thermal_conductivity_W_per_m_K": 0.75}, "structure": {"cell": {"a": 7.088, "b": 9.746, "c": 6.741}, "sites": [["Sr", "4c", 0.0768, 0.25, 0.4768], ["Hf", "4a", 0, 0, 0], ["S", "4c", 0.4823, 0.25, 0.5941], ["S", "8d", 0.1981, 0.548, 0.694]], "relaxed_in": "r²SCAN", "starting_structure": "a calculated one from the Materials Project"}, "ground_state": {"method": "r²SCAN", "program": "dft", "energy_above_hull_meV_per_atom": 7, "magnetic_order": "none"}, "notes_on_the_results": {"notes": ["The remaining notes are on the crystal's structure and ground state.", "The crystal lies 7 meV per atom above another structure of this formula, one from OQMD in space group Pnma too but with its atoms arranged differently."]}, "run_times": {"this_property": ["r²SCAN relaxation in a fixed cell for the elastic constants, 7 runs (20 atoms, 36 k-points): from 8 s (1 step) to 22 s (4 steps) on 16 vCPUs (AMD EPYC), summing to 2.1 min."]}}